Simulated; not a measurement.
{"formula": "V4Cr3", "space_group": "Cm", "property": "orbital make-up of the electronic states", "method": {"name": "r²SCAN, with Löwdin's projections of the states", "program": "our DFT code", "known_error": "In our tests on 61 crystals, our DFT code and VASP agreed within 0.05 eV on a centre and 1 point on a share nine times in ten, but another choice of orbitals often changes a share by 10 to 60% of itself, and typically moves a centre by 0.1 eV, or by 0.3 for an early metal's d and 0.7 for a metal's p."}, "notes": ["Our DFT code projects the states on free atoms' orbitals, made orthogonal by Löwdin's method, and our own script averages over energy, so counts and shares are approximate.", "A shell's centre is the mean energy of the middle 80% of its filled states, over all its element's atoms, and its marks are the means around their 10% and 90% points. Its count includes its share of the bonds, so a formally empty shell has one too.", "Energies are from the Fermi level, and states are counted down to −17 eV. A shell may have gaps between its marks, so its centre is a mean and needn't be a level. Weight in a distant band can pull a mark far out, and the centre too.", "Densities of states are of both spins, and are converged to about 5%, except beside narrow peaks and in dips. Those at the Fermi level are averaged over about 0.1 eV, so beside a steep edge they take in its tail.", "The rest of the states lies in shells that aren't named, such as most elements' outer s, or in no orbital, as between the atoms. Most metals' empty p shells aren't projected on, so their neighbours' counts and shares take in part of that weight.", "The remaining notes are on the crystal's structure and ground state.", "r²SCAN puts the magnetic metals Cr, Fe and Co too low in energy beside many of their compounds, so one that has been made can seem unstable, most of all where that element is among its competing phases.", "r²SCAN can give a metal moments that are too large, or that the real one lacks, and can choose the wrong order."], "values": {"filled_shells": {"V 3d": {"electrons_per_atom": 3.9, "centre_eV": -1.5, "lower_mark_eV": -3.1, "upper_mark_eV": -0.3}, "Cr 3d": {"electrons_per_atom": 5.2, "centre_eV": -1.74, "lower_mark_eV": -3.2, "upper_mark_eV": -0.5}}, "states_at_the_fermi_level_per_eV_per_atom": 1.06, "mean_states_per_eV_per_atom_in_ranges_from_the_fermi_level": {"−1.5 to 0 eV": 1.62, "−0.3 to 0 eV": 1.24, "0 to 0.3 eV": 0.81, "0 to 1.5 eV": 0.56}, "shares_at_the_fermi_level_percent": {"V 3d": 61, "Cr 3d": 25, "the rest": 14}, "states_at_the_fermi_level_per_eV_per_atom_of_its_element": {"V 3d": 1.12, "Cr 3d": 0.62}}, "structure": {"cell": {"a": 9.279, "b": 2.93, "c": 6.598, "beta": 98.26}, "sites": [["V", "2a", 0, 0, 0], ["V", "2a", 0.1389, 0, 0.4288], ["V", "2a", 0.28, 0, 0.848], ["V", "2a", 0.7199, 0, 0.1436], ["Cr", "2a", 0.4273, 0, 0.2858], ["Cr", "2a", 0.5672, 0, 0.7114], ["Cr", "2a", 0.8582, 0, 0.5683]], "relaxed_in": "r²SCAN", "starting_structure": "a calculated one from the Alexandria database"}, "ground_state": {"method": "r²SCAN", "program": "our DFT code", "energy_above_hull_meV_per_atom": 42, "magnetic_order": "antiferromagnetic"}, "notes_on_the_results": {"notes": ["Within 1.5 eV of the Fermi level the density of states, per eV and atom and averaged over about 0.1 eV, is highest (1.79) at −1.30 eV. It stays above half of that from −2.12 to +0.13 eV, which reaches beyond those 1.5 eV. Within 1.5 eV of the Fermi level it is lowest (0.29) at +1.10 eV."]}, "run_times": {"this_property": ["Our DFT code, r²SCAN single point with density of states (14 atoms, 288 k-points, 1,540-point k-mesh for the density of states, spin-polarised): 3.0 min on 16 vCPUs (AMD EPYC)."]}}